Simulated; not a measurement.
{"title": "On CoCl₂(10-14), HCOOH hands one HCOO to one Co atom, and leaves with one of the surface's halogen atoms", "sort": "barrier of a ligand exchange", "process": "A model of a step in thermal atomic layer etching. Materials and reagents are varied systematically, so this pair needn't be a known or workable etch.", "equation": "Cl* + HCOOH → HCOO* + HCl", "notation": "A star marks what is bound to the surface. Each gas is the one written molecule, though some would condense or form dimers, as those of Al and Ga do strongly.", "surface": "CoCl₂(10-14). The reacting atom is one of the top Co atoms, chosen for its low coordination. It starts with 5 Cl as neighbours, of which no Cl is terminal. Only paths that hand the ligand to that atom were searched.", "series": [{"series": "On chlorides, heavier halides and chlorinated surfaces, HCOOH hands one HCOO to a metal atom, and leaves with one of the surface's halogen atoms", "what_changes": "the surface", "here": "CoCl₂(10-14)"}, {"series": "On the (10-14) face of a dichloride of the CdCl₂ type, HCOOH hands one HCOO to a metal atom, and leaves with one of the surface's halogen atoms", "what_changes": "the compound", "here": "CoCl₂"}, {"series": "On CoCl₂(10-14), HL hands one L to one Co atom, and leaves with one of the surface's halogen atoms", "what_changes": "the ligand L", "here": "HCOO"}], "method": {"slab": "The slab was cut from the crystal, at r²SCAN+rVV10's lattice, as a stoichiometric and nonpolar one whose ending the learned potential PET-MAD chose. Both its sides were relaxed in r²SCAN+rVV10 before its lowest atoms were held. Its ions start in high spin, all parallel. The searches for lower electronic states keep that order, and no Hubbard U is used. For this record DFT relaxed all but the 18 held atoms of the slab's 72 (Co₂₄Cl₄₈), in a periodic cell of 12.70 by 12.70 Å at 67° (1.49 nm²) that is 25 Å high.", "dft": "Plane-wave PAW DFT, with a cutoff of 540 eV (around which the plane waves fade out), the Γ point alone, Gaussian smearing of 0.02 eV and a dipole correction. Each gas is one molecule in a box, at the same cutoff. Structures were converged on r²SCAN+rVV10's own forces, to 0.03 eV/Å unless a doubt says otherwise, by our optimiser, in which a learned potential only chooses the next point. Each energy is then a single point with a search for lower electronic states, magnetic ones included. The values in HSE06-D3(BJ), rev-vdW-DF2, RPBE and ωB97M-V are such single points on r²SCAN+rVV10's structures, and not those methods' own minima or saddles. RPBE has no dispersion term, so can put a state that dispersion binds, as it does a large adsorbed molecule, far too high.", "search": "Paths were searched with the potential PET-MAD (PET-MAD-S 1.6, learned from r²SCAN without spin), with D3(BJ) added. From 32 choices of reacting atoms it relaxed 209 poses with the bonds half made, tried to climb from 34 of them to saddles, and drove the bonds from 20 other starts, and found 33 paths, repeats included. The choices were of these sorts: H goes to a bridging Cl of the same Co atom; H goes to a bridging Cl that isn't bonded to that Co atom. 3 of the lowest paths were then tried in DFT. The record gives one that runs downhill from the gas if there is one, and otherwise the lowest, preferring those without side reactions. Each saddle has a negative curvature in DFT, and was followed down on both sides. A lower path, or another reaction altogether, may exist. Any barrier between the gas and the path's start wasn't searched for in DFT. Where a path's products lie above its saddle, it was ranked mostly by their energy in the potential. That potential was shown Mg in place of Co, and Zn for the reacting atom. The potential also searched for deeper bound states, from about 30 starts in which the ligand had already passed. In r²SCAN+rVV10, none had a rise to the products over 0.1 eV above the path's largest.", "zero_point_terms": "They are harmonic, from the vibrations of 12 atoms at and around the reacting bonds, with all the others held.", "warnings": "The optimiser's points go through the program's interface for dynamics, which can warn of a trajectory's energy whenever the search jumps to an unrelated structure. A real change of electronic state at a given structure shows against its single point, and is then listed as a doubt."}, "known_errors": ["This sort missed our check against the temperatures at which chlorosilanes begin to exchange Cl for F on fluoride powders, which tests only an order. Over 14 cases, the path's highest point over the free reagent in r²SCAN+rVV10 put 16 of 22 like pairs (73%) in the measured order, where the mark was 75% and chance gives 50%. No other reagent or sort of surface was tested. Si(CH₃)₄, which doesn't react, lay above SiCl₄ on 5 of the 5 fluorides that have both values, where the mark was 5 of 6. No single step's measured barrier was found.", "A search with twice the effort and another seed led DFT to a highest saddle or a product over 0.1 eV lower in 8 of 28 repeated cases (by up to 1.19 eV), and to another sort of outcome in 3. On bare oxides alone, it found a lower one in 4 of 7. A finer k-mesh changed 14 cases' energies by 0.003 eV on average (0.4% of their mean size), and by at most 0.01.", "Molecules and crystals passed our check of the changes between like cases, against measured or tabulated enthalpies, which include the vibrations that these energies lack. r²SCAN+rVV10's mean errors, with their shares of the enthalpies' mean size, were 0.17 eV (5%) for 19 sublimations of halides, 0.10 eV (9%) for 13 gaseous dimers and adducts, 0.31 eV (33%) for 9 gas reactions that each exchange two to four F for Cl (half of it from InF₃ alone) and 0.33 eV (35%) for 4 reactions that form gaseous acetylacetonates. In the first two groups its values mostly lie above the enthalpies. On r²SCAN+rVV10's structures the four shares were 4, 8, 50 and 52% in HSE06-D3(BJ); 11, 10, 39 and 46% in rev-vdW-DF2; 43, 42, 41 and 53% in RPBE; 4, 5, 35 and 24% in ωB97M-V.", "Energies are electronic ones, extrapolated to no smearing, with no zero-point, thermal or entropy terms and no spin–orbit coupling. They hold for this slab and coverage, and the slab's size wasn't varied for this case."], "doubts": ["Some of these results are doubtful; see the notes after them."], "reacting_bonds": {"site_and_mechanism": "H goes to a bridging Cl of the same Co atom", "bonds_to_form": ["O74–Co15", "H73–Cl62"], "bonds_to_break": ["H73–O74"], "bonds_free_to_break_or_stay": ["Cl62–Co15"]}, "outcome": "One saddle was found on the path. The step's largest rise is from the path's start to the products apart.", "values": [{"quantity": "barrier", "definition": "The energy of the saddle less that of the path's start.", "eV": {"r²SCAN+rVV10": 0.95, "HSE06-D3(BJ)": 1.07, "rev-vdW-DF2": 0.93, "RPBE": 1.14, "ωB97M-V": 1.02}, "agreement": "The slab's 4 methods with dispersion span 0.14 eV, or 15% of r²SCAN+rVV10's value.", "zero_point_term_to_add_eV": {"r²SCAN+rVV10": -0.12}}, {"quantity": "saddle's energy from the gas", "definition": "The energy of the saddle less that of the reactants apart. It's negative where the saddle lies below the gas's level.", "eV": {"r²SCAN+rVV10": 0.04, "HSE06-D3(BJ)": 0.25, "rev-vdW-DF2": 0.19, "RPBE": 0.91, "ωB97M-V": 0.13}, "agreement": "The slab's 4 methods with dispersion agree on the sign, and span 0.21 eV. RPBE, without dispersion, has the same sign as r²SCAN+rVV10.", "zero_point_term_to_add_eV": {"r²SCAN+rVV10": -0.07}}, {"quantity": "reverse barrier", "definition": "The energy of the saddle less that of the path's end.", "eV": {"r²SCAN+rVV10": 0.05, "HSE06-D3(BJ)": 0.06, "rev-vdW-DF2": 0.05, "RPBE": 0.1, "ωB97M-V": 0.12}, "agreement": "The slab's 4 methods with dispersion span 0.07 eV.", "zero_point_term_to_add_eV": {"r²SCAN+rVV10": -0.01}}, {"quantity": "largest rise", "definition": "Each method's own largest rise from one state to a later one, between the reactants and the products, among the states that it calculated. In r²SCAN+rVV10 it's from the path's start to the products apart.", "eV": {"r²SCAN+rVV10": 1.24, "HSE06-D3(BJ)": 1.29, "rev-vdW-DF2": 1.06, "RPBE": 1.14, "ωB97M-V": 1.31}, "agreement": "The slab's 4 methods with dispersion span 0.25 eV, or 20% of r²SCAN+rVV10's value.", "zero_point_term_to_add_eV": {"r²SCAN+rVV10": -0.16}}, {"quantity": "adsorption energy", "definition": "The energy of the path's start less that of the reactants apart. It's negative where the gas binds, before it reacts. Only places near the reacting sites were searched.", "eV": {"r²SCAN+rVV10": -0.92, "HSE06-D3(BJ)": -0.82, "rev-vdW-DF2": -0.75, "RPBE": -0.23, "ωB97M-V": -0.89}, "agreement": "The slab's 4 methods with dispersion agree on the sign, and span 0.17 eV, or 18% of r²SCAN+rVV10's value. RPBE, without dispersion, has the same sign as r²SCAN+rVV10.", "zero_point_term_to_add_eV": {"r²SCAN+rVV10": 0.05}}, {"quantity": "reaction energy", "definition": "The energy of the products apart less that of the reactants apart. It's negative where the step releases energy. The surface after was relaxed from this path's end, and may not be in its lowest form.", "eV": {"r²SCAN+rVV10": 0.33, "HSE06-D3(BJ)": 0.47, "rev-vdW-DF2": 0.32, "RPBE": 0.47, "ωB97M-V": 0.42}, "agreement": "The slab's 4 methods with dispersion agree on the sign, and span 0.15 eV, or 45% of r²SCAN+rVV10's value. RPBE, without dispersion, has the same sign as r²SCAN+rVV10.", "zero_point_term_to_add_eV": {"r²SCAN+rVV10": -0.11}}, {"quantity": "reaction energy before anything leaves", "definition": "The energy of the path's end less that of the reactants apart.", "eV": {"r²SCAN+rVV10": -0.02, "HSE06-D3(BJ)": 0.19, "rev-vdW-DF2": 0.14, "RPBE": 0.81, "ωB97M-V": 0.01}, "agreement": "The slab's 4 methods with dispersion lie on both sides of zero, and span 0.21 eV.", "zero_point_term_to_add_eV": {"r²SCAN+rVV10": -0.06}}, {"quantity": "desorption energy of what leaves", "definition": "The energy of the products apart less that of the path's end. It includes the surface's relaxation afterwards, and no barrier to it was searched for.", "eV": {"r²SCAN+rVV10": 0.34, "HSE06-D3(BJ)": 0.28, "rev-vdW-DF2": 0.18, "RPBE": -0.34, "ωB97M-V": 0.41}, "agreement": "The slab's 4 methods with dispersion agree on the sign, and span 0.23 eV, or 68% of r²SCAN+rVV10's value. RPBE, without dispersion, has the opposite sign to r²SCAN+rVV10.", "zero_point_term_to_add_eV": {"r²SCAN+rVV10": -0.05}}, {"quantity": "reaction energy once the surface has settled", "definition": "The same equation's energy, with the surface after in the lowest form that a separate search found for the ligand on that atom. It was relaxed by DFT, at a cutoff of 570 eV throughout, and no path to it was calculated. This record's doubts don't cover that form. r²SCAN+rVV10 chose that product, and in RPBE the path's own is lower.", "eV": {"r²SCAN+rVV10": 0.15, "rev-vdW-DF2": 0.22, "RPBE": 0.54, "ωB97M-V": 0.18}, "agreement": "The slab's 3 methods with dispersion agree on the sign, and span 0.07 eV, or 47% of r²SCAN+rVV10's value. RPBE, without dispersion, has the same sign as r²SCAN+rVV10."}], "rate_constants": {"about": "log₁₀ of rates in s⁻¹ over one saddle at one site, by harmonic transition-state theory. Each takes its method's energies, and r²SCAN+rVV10's quantum vibrations of the atoms that the zero-point terms cover, with those under 50 cm⁻¹ raised to that. The spread is that of the methods with dispersion. It isn't the whole error, since tunnelling, other paths, anharmonic motion and the other atoms' entropy are left out. None is given where a barrier is too low for the theory, or from a molecule that the method binds by under 3kT. They haven't been checked against measurements, and aren't rates of growth or etching.", "tables": [{"of": "From the gas over the saddle. It's for a free site and an ideal gas at 1 Torr, and holds while adsorbed molecules mostly desorb again. None is given where they would mostly fill the site. The products lie above this saddle, so the whole step can be far slower.", "rates": [{"celsius": 150, "log10_per_second": {"r²SCAN+rVV10": 0.8, "HSE06-D3(BJ)": -1.8, "rev-vdW-DF2": -1.0, "RPBE": -9.6, "ωB97M-V": -0.3}, "spread_in_decades": 2.6}, {"celsius": 250, "log10_per_second": {"r²SCAN+rVV10": 0.8, "HSE06-D3(BJ)": -1.3, "rev-vdW-DF2": -0.6, "RPBE": -7.6, "ωB97M-V": -0.1}, "spread_in_decades": 2.1}, {"celsius": 350, "log10_per_second": {"r²SCAN+rVV10": 0.8, "HSE06-D3(BJ)": -0.9, "rev-vdW-DF2": -0.4, "RPBE": -6.2, "ωB97M-V": 0.1}, "spread_in_decades": 1.7}]}, {"of": "From the path's start over the saddle. The molecule can desorb instead, so this doesn't rank gases by how readily they react. The products lie above this saddle, so the whole step can be far slower.", "rates": [{"celsius": 150, "log10_per_second": {"r²SCAN+rVV10": 2.2, "HSE06-D3(BJ)": 0.8, "rev-vdW-DF2": 2.5, "RPBE": 0.0, "ωB97M-V": 1.4}, "spread_in_decades": 1.7}, {"celsius": 250, "log10_per_second": {"r²SCAN+rVV10": 4.1, "HSE06-D3(BJ)": 3.0, "rev-vdW-DF2": 4.3, "RPBE": 2.4, "ωB97M-V": 3.5}, "spread_in_decades": 1.3}, {"celsius": 350, "log10_per_second": {"r²SCAN+rVV10": 5.4, "HSE06-D3(BJ)": 4.5, "rev-vdW-DF2": 5.6, "RPBE": 4.0, "ωB97M-V": 4.9}, "spread_in_decades": 1.1}]}, {"of": "Backwards from the path's end over the saddle. The molecule can desorb instead, so this doesn't rank gases by how readily they react.", "rates": [{"celsius": 150, "log10_per_second": {"r²SCAN+rVV10": 11.8, "HSE06-D3(BJ)": 11.7, "rev-vdW-DF2": 11.8, "RPBE": null, "ωB97M-V": 11.0}, "spread_in_decades": 0.8}, {"celsius": 250, "log10_per_second": {"r²SCAN+rVV10": 11.8, "HSE06-D3(BJ)": 11.8, "rev-vdW-DF2": null, "RPBE": null, "ωB97M-V": 11.2}}, {"celsius": 350, "log10_per_second": {"r²SCAN+rVV10": 11.9, "HSE06-D3(BJ)": 11.8, "rev-vdW-DF2": null, "RPBE": null, "ωB97M-V": 11.4}}]}]}, "notes": ["HSE06-D3(BJ)'s values are less sure, since the program warned of the surface before the step, the path's start, the saddle, the path's end and the surface after the step (dispersion reference change)."], "states": {"about": "All of these are r²SCAN+rVV10's, unless a key names another method. An atom's number is its place in the cell, and a bonded neighbour is any atom within about 1.3 times the sum of the covalent radii, which at a saddle can be a mere contact. Energies count from the surface before the step, with any arriving gas far away. An imaginary wavenumber is from DFT's curvature along a direction that the optimiser's model gave, so its size is a lower limit. Stiff vibrations are the harmonic ones above 1300 cm⁻¹, of the atoms around the reacting bonds alone. Atoms' moments are Hirshfeld's. A slab's gap and edges are those of the whole thin slab at its k-points, surface states and underside included, so they aren't the material's own. Where a molecule has no bound empty level, its LUMO is a state of its box. The dipole is the whole cell's, and is positive where its positive end is on top.", "in_order": [{"state": "the surface before the step", "is": "a minimum", "lengths_Å": {"Cl62–Co15": 2.32}, "bonded_neighbours_Å": {"Co15": "Cl63 2.32, Cl62 2.32, Cl44 2.35, Cl60 2.49, Cl45 2.49", "Cl62": "Co10 2.32, Co15 2.32"}, "bader_charges_e": {"Co15": 1.21, "Cl62": -0.6}, "moments_muB": {"cell": 72.0, "Co15": 2.64}, "gap_eV": {"r²SCAN+rVV10": 1.57, "HSE06-D3(BJ)": 3.9}, "band_edges_from_the_vacuum_eV": {"r²SCAN+rVV10": {"highest_filled": -6.66, "lowest_empty": -5.09}, "HSE06-D3(BJ)": {"highest_filled": -7.62, "lowest_empty": -3.72}}, "dipole_e_Å": 0.01}, {"state": "the arriving gas", "is": "a molecule of CH₂O₂", "lengths_Å": {"H73–O74": 0.97}, "stiff_vibrations_per_cm": [1302, 1404, 1809, 3031, 3709], "bonded_neighbours_Å": {"H73": "O74 0.97", "O74": "H73 0.97, C75 1.34"}, "bader_charges_e": {"H73": 0.59, "O74": -1.15}, "homo_lumo_gap_eV": {"r²SCAN+rVV10": 6.06, "HSE06-D3(BJ)": 7.47}}, {"state": "the path's start", "is": "a minimum", "energy_eV": -0.92, "lengths_Å": {"O74–Co15": 4.53, "H73–Cl62": 2.09, "H73–O74": 0.99, "Cl62–Co15": 2.34}, "stiff_vibrations_per_cm": [1383, 1426, 1715, 3084, 3269], "bonded_neighbours_Å": {"Co15": "Cl63 2.31, Cl62 2.34, Cl44 2.34, Cl60 2.45, Cl45 2.50", "Cl62": "Co15 2.34, Co10 2.44", "H73": "O74 0.99", "O74": "H73 0.99, C75 1.30"}, "bader_charges_e": {"Co15": 1.21, "Cl62": -0.63, "H73": 0.62, "O74": -1.18, "sum over the atoms from the gas": 0.02}, "moments_muB": {"cell": 72.0, "Co15": 2.63}, "gap_eV": {"r²SCAN+rVV10": 1.55, "HSE06-D3(BJ)": 3.89}, "dipole_e_Å": 0.45, "other_bonds_since_the_reactants": "Co10–O76 formed"}, {"state": "the saddle", "is": "a saddle", "energy_eV": 0.04, "lengths_Å": {"O74–Co15": 2.04, "H73–Cl62": 1.34, "H73–O74": 1.63, "Cl62–Co15": 3.03}, "angles_deg": {"H73–O74–Co15": 80, "Cl62–Co15–O74": 66, "O74–H73–Cl62": 155, "Co15–Cl62–H73": 49}, "imaginary_wavenumber_per_cm": 83, "stiff_vibrations_per_cm": [1324, 1399, 1570, 2200, 3027], "bonded_neighbours_Å": {"Co15": "O74 2.04, Cl63 2.32, Cl45 2.37, Cl44 2.43, Cl60 2.48", "Cl62": "H73 1.34, Co10 2.62", "H73": "Cl62 1.34", "O74": "C75 1.28, Co15 2.04"}, "bader_charges_e": {"Co15": 1.26, "Cl62": -0.4, "H73": 0.4, "O74": -1.25}, "moments_muB": {"cell": 72.0, "Co15": 2.63}, "gap_eV": {"r²SCAN+rVV10": 1.49, "HSE06-D3(BJ)": 3.86}, "dipole_e_Å": 0.26, "other_bonds_since_the_reactants": "Co10–O76 formed"}, {"state": "the path's end", "is": "a minimum", "energy_eV": -0.02, "lengths_Å": {"O74–Co15": 1.96, "H73–Cl62": 1.29, "H73–O74": 2.82, "Cl62–Co15": 2.76}, "stiff_vibrations_per_cm": [1376, 1407, 1589, 2901, 3007], "bonded_neighbours_Å": {"Co15": "O74 1.96, Cl63 2.35, Cl45 2.42, Cl44 2.47, Cl60 2.51", "Cl62": "H73 1.29", "H73": "Cl62 1.29", "O74": "C75 1.26, Co15 1.96"}, "bader_charges_e": {"Co15": 1.27, "Cl62": -0.28, "H73": 0.33, "O74": -1.25}, "moments_muB": {"cell": 72.0, "Co15": 2.63}, "gap_eV": {"r²SCAN+rVV10": 1.39, "HSE06-D3(BJ)": 3.86}, "dipole_e_Å": 0.26, "other_bonds_since_the_reactants": "Co10–O76 formed"}, {"state": "the surface after the step", "is": "a minimum", "lengths_Å": {"O74–Co15": 1.92}, "stiff_vibrations_per_cm": [1397, 1406, 1605, 3016], "bonded_neighbours_Å": {"Co15": "O74 1.92, Cl63 2.33, Cl45 2.37, Cl44 2.38, Cl60 2.58", "O74": "C75 1.25, Co15 1.92"}, "bader_charges_e": {"Co15": 1.27, "O74": -1.25}, "moments_muB": {"cell": 72.0, "Co15": 2.63}, "gap_eV": {"r²SCAN+rVV10": 1.39, "HSE06-D3(BJ)": 3.89}, "band_edges_from_the_vacuum_eV": {"r²SCAN+rVV10": {"highest_filled": -6.32, "lowest_empty": -4.93}, "HSE06-D3(BJ)": {"highest_filled": -7.48, "lowest_empty": -3.59}}, "dipole_e_Å": 0.15, "other_bonds_since_the_reactants": "Co10–O76 formed"}, {"state": "the leaving gas", "is": "a molecule of HCl", "lengths_Å": {"H73–Cl62": 1.28}, "stiff_vibrations_per_cm": [2971], "bonded_neighbours_Å": {"Cl62": "H73 1.28", "H73": "Cl62 1.28"}, "bader_charges_e": {"Cl62": -0.29, "H73": 0.29}, "homo_lumo_gap_eV": {"r²SCAN+rVV10": 7.77, "HSE06-D3(BJ)": 8.29}}]}, "structures": {"about": "Positions in Å of the reacting groups and the atoms that hold them, with the vacuum along +z. The minima and saddles are r²SCAN+rVV10's. The slab is periodic in its plane, so two bonded atoms may be printed a cell apart.", "the path's start": "Co10 17.58 11.80 13.88; Co15 14.54 9.92 13.61; Cl44 14.68 9.72 11.28; Cl45 14.04 7.48 13.73; Cl60 16.92 9.40 13.78; Cl62 15.17 12.15 13.96; Cl63 12.31 10.13 14.17; H73 15.65 12.71 15.91; O74 16.01 12.74 16.84; C75 17.15 12.11 16.88; O76 17.75 11.62 15.93; H77 17.55 12.04 17.90", "the saddle": "Co10 17.67 11.77 13.94; Co15 14.61 9.60 13.92; Cl44 14.70 9.70 11.49; Cl45 14.07 7.30 13.82; Cl60 17.06 9.31 13.70; Cl62 15.19 12.57 13.72; Cl63 12.35 10.04 14.18; H73 14.96 11.79 14.78; O74 15.11 10.46 15.70; C75 16.20 10.76 16.31; O76 17.18 11.34 15.83; H77 16.23 10.49 17.38", "the path's end": "Co10 17.73 11.69 13.99; Co15 14.66 9.66 13.98; Cl44 14.72 9.69 11.51; Cl45 14.07 7.33 13.82; Cl60 17.13 9.27 13.71; Cl62 15.07 12.37 13.61; Cl63 12.36 10.07 14.18; H73 14.82 12.74 14.82; O74 15.19 10.13 15.81; C75 16.15 10.72 16.36; O76 17.07 11.38 15.82; H77 16.18 10.68 17.46"}, "notes_on_the_results": {"doubts": ["This path leaves the surface 0.18 eV above its lowest form, so its reaction energy, and any rise to its products, overstate what the exchange has to cost."]}, "run_times": ["search for a molecule's low forms with the learned potential OrbMol-v2, 2 runs (2 to 5 atoms): 9 to 11 s each on 8 vCPUs (AMD EPYC).", "search for the step's paths with the learned potential PET-MAD and D3(BJ) (77 atoms): 1,816 s on 16 vCPUs (AMD EPYC).", "r²SCAN+rVV10 relaxation, with the learned potential PET-MAD choosing the steps, 12 runs (72 to 77 atoms): 333 to 2,325 s each on 16 vCPUs (AMD EPYC, Intel Xeon).", "r²SCAN+rVV10 single point, with a search for lower electronic states, 15 runs (72 to 77 atoms): 233 to 695 s each on 16 vCPUs (AMD EPYC, Intel Xeon).", "r²SCAN+rVV10 relaxation of a molecule in the DFT code, with the learned potential PET-MAD choosing the steps, 3 runs (2 to 5 atoms): 15 to 20 s each on 8 vCPUs (AMD EPYC).", "r²SCAN+rVV10 single point of a molecule in the DFT code, with a search for lower electronic states, 5 runs (2 to 5 atoms): 13 to 40 s each on 8 vCPUs (AMD EPYC).", "r²SCAN+rVV10 search for saddles and their ends in the DFT code, with the learned potential PET-MAD choosing the steps (77 atoms): 8,197 s on 16 vCPUs (AMD EPYC).", "rev-vdW-DF2 single point of a molecule in the DFT code, with a search for lower electronic states, 4 runs (2 to 5 atoms): 12 to 21 s each on 8 vCPUs (AMD EPYC).", "RPBE single point of a molecule in the DFT code, with a search for lower electronic states, 4 runs (2 to 5 atoms): 8 to 13 s each on 8 vCPUs (AMD EPYC).", "HSE06-D3(BJ) single point of a molecule in the DFT code, with a search for lower electronic states, 4 runs (2 to 5 atoms): 10 to 28 s each on 8 vCPUs (AMD EPYC).", "ωB97M-V single point of a molecule in the DFT code, with a search for lower electronic states, 4 runs (2 to 5 atoms): 28 to 72 s each on 8 vCPUs (AMD EPYC).", "rev-vdW-DF2 single point, with a search for lower electronic states, 3 runs (72 to 75 atoms): 98 to 161 s each on 16 vCPUs (AMD EPYC).", "RPBE single point, with a search for lower electronic states, 3 runs (72 to 75 atoms): 73 to 338 s each on 16 vCPUs (AMD EPYC, Intel Xeon).", "HSE06-D3(BJ) single point, with a search for lower electronic states, 2 runs (72 to 75 atoms): 31 to 38 s each on one H200.", "ωB97M-V single point, with a search for lower electronic states, 3 runs (72 to 75 atoms): 97 to 126 s each on one H200.", "rev-vdW-DF2 single points on 4 structures in the DFT code, with a search for lower electronic states (77 atoms): 585 s on 16 vCPUs (AMD EPYC).", "RPBE single points on 4 structures in the DFT code, with a search for lower electronic states (77 atoms): 415 s on 16 vCPUs (AMD EPYC).", "HSE06-D3(BJ) single points on 4 structures in the DFT code, with a search for lower electronic states (77 atoms): 140 s on one H200.", "ωB97M-V single points on 4 structures in the DFT code, with a search for lower electronic states (77 atoms): 403 s on one H200.", "r²SCAN+rVV10 force constants by finite differences in the DFT code, 5 runs (72 to 77 atoms): 890 to 2,087 s each on 16 vCPUs (AMD EPYC, Intel Xeon).", "r²SCAN+rVV10 force constants by finite differences in the DFT code, 2 runs (2 to 5 atoms): 23 to 71 s each on 8 vCPUs (AMD EPYC).", "search for bound states with the learned potential PET-MAD and D3(BJ) (77 atoms): 137 s on 16 vCPUs (AMD EPYC).", "HSE06-D3(BJ) single point, with a search for lower electronic states (72 atoms): 38 s on one H100.", "search for low forms with the learned potential PET-MAD and D3(BJ) (75 atoms): 910 s on 16 vCPUs (AMD EPYC).", "anneals by molecular dynamics, and relaxations with a learned potential, and not DFT (75 atoms): 124 s on one shared H100.", "r²SCAN+rVV10 relaxation of a molecule in the DFT code, with the learned potential OrbMol-v2 choosing the steps, 2 runs (2 to 5 atoms): 13 to 16 s each on 16 vCPUs (AMD EPYC)."]}